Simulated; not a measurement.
{"formula": "BaPt3Au2", "space_group": "P6/mmm", "property": "optical response and colour of a metal", "method": {"name": "r²SCAN", "program": "dft", "known_error": "In our tests on 21 metals, its reflectance near 633 nm missed the measured one by 4 percentage points in the median, but by 19 to 28 in copper, TiN and AuAl₂, and in an earlier test by 38 in VN."}, "notes": ["The spectrum is that of independent particles, without local fields or spin–orbit coupling. The free electrons' damping isn't calculated, but taken as 0.1 eV. The transitions between bands are smeared by 0.1 eV, and their lifetimes, which would smooth peaks and dips, are left out.", "A reflectance is a flat surface's at normal incidence, and the colour is that of its mirror reflection in daylight. They and ε are means over polarisations. The film is free-standing and has that mean ε, and the sunlight is AM1.5G. The sphere is far smaller than the wavelength, and a value for a range is a mean over photon energy.", "r²SCAN puts the filled d bands of Au too high, so any transitions from them begin too low, in a true metal by some tenths of an eV.", "The lowest plasmon is taken as the first energy at which ε₁ rises through zero with an ε₂ under 2, or under 5 if that zero is sharp. The strongest peak of energy loss can lie far higher. Over 8 eV ε₁ often grazes zero, so the plasmon can be many eV wide, and another zero could have counted. Its energy hasn't been tested against measurement."], "values": {"unscreened_plasma_energy_of_free_electrons_eV": 4.02, "least_unscreened_plasma_energy_over_polarisations_eV": 3.56, "polarisation_of_plasmon_and_onset": "along c", "lowest_plasmon_eV": 23.32, "interband_onset_eV": null, "reflectance_percent": {"450 nm": 51, "550 nm": 57, "633 nm": 60, "650 nm": 60}, "permittivity_at_633_nm": {"ε1": -4.4, "ε2": 23}, "interband_ε2": {"0.5 eV": 26, "0.75 eV": 16, "1 eV": 18, "1.25 eV": 32, "1.5 eV": 33, "2 eV": 22, "3 eV": 11, "5 eV": 5.3}, "plasmonic_quality_−ε1/ε2_at_633_nm": 0.19, "colour_CIELAB": {"L*": 80, "a*": 0, "b*": 5, "C*": 5}, "sunlight_absorbed_by_an_opaque_piece_percent": 43, "daylight_through_a_10_nm_film_percent": 23, "width_of_hyperbolic_range_eV": 0.0, "absorption_of_a_small_sphere_in_water_um2_per_um3": {"400 to 700 nm": 17, "700 to 1350 nm": 4.1}, "mean_interband_ε2_from_800_to_2500_nm": 24}, "structure": {"cell": {"a": 5.613, "c": 4.466}, "sites": [["Ba", "1a", 0, 0, 0], ["Pt", "3g", 0.5, 0, 0.5], ["Au", "2c", "1/3", "2/3", 0]], "relaxed_in": "r²SCAN", "starting_structure": "a calculated one from the Open Quantum Materials Database"}, "ground_state": {"method": "r²SCAN", "program": "dft", "energy_above_hull_meV_per_atom": 3, "magnetic_order": "none"}, "notes_on_the_results": {"notes": ["The DFT code found the electrons' ground state again for the spectrum, with its own PAW datasets, at the structure that an earlier build had relaxed. The spectrum's ε₁ includes, at each photon energy, the part from the empty bands above those that are summed, and from the atoms' cores where their datasets allow that.", "The free electrons' plasma energy is 4.02 eV (3.6 across c and 4.8 along c). The plasmon is given for light polarised along c, where the crystal conducts best. That polarisation's ε₁ first rises through zero at 0.84 eV, but with an ε₂ of 18 that is too damped to count as a plasmon. The lowest zero that is sharp, or has little loss, is the plasmon at 23.32 eV.", "Up to 8 eV, the mean ε₂ of the transitions between bands has a local peak of 36 at 1.4 eV. For light polarised along c, the ε₂ of the transitions between bands is already over 1 at 0.3 eV, the lowest energy that is looked at, so no onset is given. A clear window, in which it stays under 1 just above the plasmon, is looked for only where the plasmon lies under 5 eV.", "At 633 nm, depending on the polarisation, it reflects 57% across c and 64% along c, a contrast of 6 points by the unrounded values.", "The absorption of a small sphere of it in water has no strong, clear peak between 0.5 and 5 eV, but rises to 67 μm² per μm³ by 5 eV. The sphere's plasmon needs ε₁ near −3.5 and a small ε₂.", "From 4.40 eV to 5.09 eV, ε₁ is negative for one polarisation and positive for another, and that is the widest of several such stretches. But to count as hyperbolic it has to be larger in size than ε₂ in both, and no such range is 0.05 eV wide. Within that stretch it comes nearest at 4.97 eV, where ε is 0.72 + 5.7i across c and −0.59 + 4.5i along c.", "ε₁ only grazes zero at the plasmon of 23.32 eV, so a small change in ε₁ would remove that crossing. At energies just above the plasmon it stays under 0.05, and it turns negative again at 23.53 eV. It then stays negative to the spectrum's end, at 24.00 eV."]}, "run_times": {"this_property": ["r²SCAN single point with independent-particle optics (6 atoms, 640 k-points, 57 empty bands, k·p interpolation between the k-points): 41 s on 16 vCPUs (Intel Xeon)."]}}